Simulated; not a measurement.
{"formula": "Ti2Zn3In3", "space_group": "Pmmm", "property": "relaxed structure and formation energy", "method": {"name": "r²SCAN", "program": "dft", "known_error": "On alloys and other crystals with few anions or none in our tests, it missed measured formation enthalpies by 0.05 eV per atom and volumes by 1.5% on average. Its competing phases and elements may have used any of our builds. Put on one zero, their energies agreed within 0.13 meV per atom in nine of ten, but about one magnetic run in fifty ended in another state."}, "notes": ["A learned potential took the relaxation's first steps, and DFT finished it. No distortion of lower symmetry was looked for, except any that an order of spins or orbitals brings, so the crystal may be unstable against one.", "The hull is built from a list of measured and predicted phases of these elements, in the same method. Most of those were relaxed by a learned potential and then loosely by DFT, which in a few left the potential's cell as it was.", "In our tests the cohesive energies of 22 transition metals missed by 0.4 eV per atom on average, and a compound carries its elements' errors in proportion.", "The states at the Fermi level are averaged over about 0.1 eV.", "A label such as Zn1 counts that element's sites, in the structure's order.", "The formation energy is relative to ω-Ti (lower in r²SCAN than its usual form), hcp Zn and tetragonal In.", "Our list of phases has no other structure of this formula, so none was compared."], "values": {"formation_energy_eV_per_atom": -0.2, "energy_above_hull_meV_per_atom": 25, "cohesive_energy_eV_per_atom": 2.82, "band_gap_eV": 0.0, "states_at_fermi_level_per_eV_per_atom": 0.34, "unenhanced_sommerfeld_coefficient_mJ_per_K2_per_mol_of_atoms": 0.8, "density_g_per_cm3": 7.54, "volume_Å3_per_atom": 17.52, "magnetic_order": "none", "dimensions_of_bonding": 3, "is_polar": false, "nearest_neighbours_Å": {"Zn–In": 2.83, "Zn–Zn": 2.83, "Ti–In": 2.88, "In–In": 2.93}, "neighbours": {"Ti": "6 In (2 at 2.88 and 4 at 2.94 Å) and 6 Zn (2 at 2.88 and 4 at 2.93 Å) [cuboctahedron]", "Zn1": "4 Zn at 2.83 Å, 4 Ti at 2.88 Å and 4 In at 2.93 Å [cuboctahedron]", "Zn2": "2 Zn at 2.83 Å, 6 In (2 at 2.83 and 4 at 2.98 Å) and 4 Ti at 2.93 Å [cuboctahedron]", "In1": "8 Zn (4 at 2.83 and 4 at 2.93 Å) and 4 Ti at 2.88 Å [cuboctahedron]", "In2": "4 In at 2.93 Å, 4 Ti at 2.94 Å and 4 Zn at 2.98 Å [cuboctahedron]", "In3": "4 In at 2.93 Å, 4 Ti at 2.94 Å and 4 Zn at 2.98 Å [cuboctahedron]"}, "shortest_distances_of_other_pairs_Å": {"Ti–Ti": 4.0}, "lowest_mixture_of_other_formulas": [{"formula": "TiZn2In", "space_group": "P4/mmm", "share_of_atoms": 0.605, "formation_energy_eV_per_atom": -0.226, "structure_is_from": "OQMD"}, {"formula": "Ti2In5", "space_group": "P4/mbm", "share_of_atoms": 0.313, "formation_energy_eV_per_atom": -0.251, "structure_is_from": "the Materials Project"}, {"formula": "Ti5Zn39", "space_group": "C2/m", "share_of_atoms": 0.082, "formation_energy_eV_per_atom": -0.119, "structure_is_by_analogy": true}], "energy_above_that_mixture_meV_per_atom": 25}, "structure": {"cell": {"a": 4.144, "b": 4.147, "c": 8.158}, "sites": [["Ti", "2q", 0, 0, 0.2451], ["Zn", "1e", 0, 0.5, 0], ["Zn", "2t", 0.5, 0.5, 0.2368], ["In", "1b", 0.5, 0, 0], ["In", "1d", 0.5, 0, 0.5], ["In", "1g", 0, 0.5, 0.5]], "relaxed_in": "r²SCAN", "before_relaxation": {"source": "a guess, made by putting other elements into a known structure and scaling its cell", "space_group": "Pmmm", "cell": {"a": 4.131, "b": 4.167, "c": 8.17}, "sites": [["Ti", "2q", 0, 0, 0.2528], ["Zn", "1e", 0, 0.5, 0], ["Zn", "2t", 0.5, 0.5, 0.2484], ["In", "1b", 0.5, 0, 0], ["In", "1d", 0.5, 0, 0.5], ["In", "1g", 0, 0.5, 0.5]]}}, "notes_on_the_results": {"notes": ["No lower state came from starting with parallel or opposed spins."]}, "run_times": {"relaxation_and_ground_state": ["The learned potential PET-MAD, first guess at the structure, which DFT may not use (8 atoms): 9 s on 4 vCPUs (AMD EPYC).", "r²SCAN single point, 9 runs (8 atoms): from 8 s (294 k-points, light settings) to 20 s (216 k-points, spin-polarised, light settings) on 4 vCPUs (AMD EPYC), summing to 2.1 min.", "r²SCAN single point, 4 runs (16 atoms, spin-polarised, light settings): from 7 s (147 k-points) to 12 s (144 k-points) on 16 vCPUs (AMD EPYC), summing to 36 s.", "r²SCAN relaxation, 2 runs (8 atoms): 9 s (294 k-points, 5 steps) and 12 s (600 k-points, 4 steps) on 16 vCPUs (AMD EPYC).", "r²SCAN single point with band energies (8 atoms, 320 k-points, bands at 282 k-points): 8 s on 16 vCPUs (AMD EPYC).", "Together these used 26 vCPU-minutes."]}}